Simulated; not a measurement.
{"material": "amorphous Sb₃₃Ge₃₁Se₃₆", "family": "infrared chalcogenide glasses", "design": {"base": "Ge", "second": "Se", "second_percent": 36, "third": "Sb", "third_percent": 33, "fourth": null, "fourth_percent": 0}, "nominal_atomic_percent": {"Ge": 31.0, "Sb": 33.0, "Se": 36.0}, "method": "One cell of this glass, which learned potentials quenched from the melt and DFT then relaxed. One cell's values scatter about the glass's. The melts were cooled under a load, which was chosen to bring six trial glasses near their measured densities. So fast a quench leaves more disorder than a real glass has, and the composition may really crystallise or unmix. VASP then calculated the cells in r²SCAN+rVV10 at one k-point, without spin. A cell counts as relaxed if no force is over 0.15 eV/Å. A learned potential proposes how the ions follow a strain or a field, and directions in which it slides are pinned. That can leave one cell's modulus a fifth too high. The moduli are Voigt's averages, an upper bound. Neighbours are counted within 0.4 Å of the sum of their covalent radii but not across four-membered rings, and their means are over the atoms. The mean bond length averages each kind of bond's median. The formation energy is from the elements' crystals and molecules, whose runs had their own cutoff and k-meshes, with no correction. The electrons' responses are plain r²SCAN's. The spectrum is of independent electrons on a finer mesh, with the empty bands raised by HSE06's shift. Tauc's line is fitted where α is 100,000 to 400,000 per cm. The index is at 1550 nm, from that spectrum alone. The index leaves out the defects' absorption, below the Tauc gap or under 0.25 eV in r²SCAN. A nearly gapless cell's index can be a fifth from the others'.", "check_against_measurements": {"summary": "Against measurements on chalcogenide films and glasses, this method's mean error, and its root-mean-square error in a change, were: density 3% low and 4% (32 cases, and 1 with no value); Young's modulus 14% low and 20% (32 cases); index 7% high and 11% (18 cases); dielectric constant κ 4% high and 24% (8 cases, and 2 with no value); Tauc gap 22% low and 29% (27 cases). Over amorphous materials of all sorts, they were 1% high and 2% for 50 bond lengths, and 1% high and 13% for 53 coordination numbers. Between like materials the Tauc gap did no better than predicting no change. There were too few cases to judge dielectric constant κ. No formation energy or thermal conductivity was compared.", "properties": {"density": {"bar": "met", "least_change_taken_as_resolved": "10%"}, "Young's modulus": {"bar": "missed, with an error in a change of 20%, against a bar of 13% and 44% for predicting no change", "least_change_taken_as_resolved": "22%"}, "refractive index": {"bar": "missed, with an error in a change of 11%, against a bar of 3.5% and 22% for predicting no change", "least_change_taken_as_resolved": "13%"}, "mean bond length": {"bar": "missed, with an error in a change of 2.7% among films, against a bar of 2% and 22% for predicting no change", "least_change_taken_as_resolved": "4%"}, "mean coordination number": {"bar": "missed, with an error in a change of 13% (15% among films), against a bar of 10% and 69% for predicting no change", "least_change_taken_as_resolved": "17%"}}, "failed": {"Tauc gap, between like materials": "an error in a change of 29%, against a bar of 9% and 24% for predicting no change"}}, "atoms_in_the_cell": {"Ge": 32, "Sb": 34, "Se": 37}, "density_g_per_cm3": 5.254, "youngs_modulus_gpa": 29.471, "mean_coordination": 2.951, "mean_bond_length_angstrom": 2.606, "formation_energy_ev_per_atom": -0.043, "refractive_index": 4.297, "tauc_gap_ev": 0.534, "bulk_modulus_gpa": 22.427, "shear_modulus_gpa": 11.503, "hse06_gap_between_levels_at_gamma_ev": 0.389, "failures": ["It gave no response to a field. Its gap in r²SCAN is under 0.25 eV, which is too narrow for a finite field."], "structure_from_the_learned_potential": {"cubic_cell_side_angstrom": 14.356, "positions_angstrom": {"Ge": [[3.811, 3.826, 6.375], [5.937, 11.842, 6.752], [13.786, 13.221, 10.983], [5.904, 10.076, 3.694], [8.286, 12.335, 6.382], [4.79, 9.857, 1.521], [9.772, 8.442, 2.152], [11.453, 7.16, 13.301], [13.9, 4.6, 11.289], [0.388, 0.756, 4.699], [10.036, 4.484, 1.221], [13.442, 6.759, 10.134], [1.452, 11.091, 0.97], [11.573, 13.151, 4.649], [0.543, 11.329, 4.335], [12.899, 5.147, 13.486], [1.725, 9.093, 8.585], [13.889, 9.098, 7.481], [9.417, 5.26, 4.53], [5.292, 13.701, 8.218], [2.859, 5.072, 4.462], [10.744, 7.652, 6.661], [2.603, 3.222, 13.147], [0.515, 2.871, 6.032], [7.968, 10.046, 9.119], [8.011, 13.267, 1.789], [4.981, 2.622, 12.927], [14.352, 14.17, 1.664], [8.122, 0.271, 5.442], [3.304, 10.886, 9.332], [7.148, 0.84, 10.725], [13.441, 2.048, 8.878]], "Sb": [[6.029, 4.939, 7.356], [5.719, 7.8, 5.141], [6.576, 6.632, 2.641], [10.136, 10.901, 5.187], [6.449, 13.231, 13.823], [10.976, 7.722, 10.793], [1.012, 2.223, 11.241], [10.358, 0.248, 1.688], [5.453, 9.642, 8.191], [7.086, 4.085, 3.887], [12.663, 10.665, 10.843], [10.482, 1.252, 4.438], [11.063, 1.464, 11.404], [2.65, 13.247, 8.104], [10.145, 11.823, 11.671], [6.803, 4.458, 13.697], [12.666, 9.337, 14.275], [8.404, 10.758, 2.834], [2.671, 8.404, 0.91], [4.506, 12.201, 4.569], [13.482, 0.755, 12.922], [3.549, 11.329, 12.042], [4.76, 6.533, 9.295], [6.485, 1.607, 7.2], [4.227, 8.547, 12.78], [1.479, 2.746, 1.124], [3.89, 3.649, 2.427], [9.102, 6.786, 0.134], [2.884, 7.763, 4.745], [8.812, 5.654, 10.098], [0.628, 5.498, 0.752], [7.999, 2.796, 1.462], [4.48, 5.959, 0.859], [2.035, 13.89, 10.788]], "Se": [[8.587, 8.035, 7.963], [2.538, 10.8, 5.691], [4.41, 1.726, 5.445], [12.213, 12.655, 2.376], [8.51, 9.796, 11.419], [3.809, 12.0, 1.088], [12.224, 10.599, 8.281], [4.612, 0.678, 14.281], [11.306, 4.724, 3.215], [6.06, 13.091, 10.425], [11.67, 3.268, 14.291], [8.948, 4.027, 12.182], [1.115, 11.104, 12.924], [8.696, 1.383, 9.093], [12.119, 8.777, 2.362], [10.064, 5.212, 6.771], [13.681, 13.223, 5.912], [1.963, 14.079, 3.323], [6.698, 6.75, 11.117], [9.169, 7.695, 4.386], [1.968, 3.265, 7.869], [6.662, 14.218, 3.536], [2.585, 7.192, 7.315], [5.328, 2.394, 10.591], [13.274, 1.638, 3.045], [1.027, 8.107, 10.659], [8.14, 0.646, 12.89], [13.323, 6.744, 7.756], [11.881, 3.624, 10.109], [6.335, 9.355, 14.133], [9.067, 12.114, 8.631], [12.12, 14.317, 9.376], [0.506, 4.688, 4.527], [2.044, 5.56, 12.867], [13.649, 9.283, 5.173], [12.619, 2.758, 6.703], [10.674, 11.061, 14.087]]}}, "structure_relaxed_by_dft": {"cubic_cell_side_angstrom": 14.368, "positions_angstrom": {"Ge": [[3.79, 3.847, 6.415], [5.924, 11.756, 6.737], [13.853, 13.212, 10.913], [5.901, 10.062, 3.718], [8.259, 12.306, 6.375], [4.789, 9.857, 1.522], [9.757, 8.434, 2.156], [11.437, 7.21, 13.311], [13.906, 4.564, 11.328], [0.344, 0.775, 4.678], [10.082, 4.524, 1.228], [13.434, 6.746, 10.19], [1.471, 10.997, 1.094], [11.543, 13.18, 4.631], [0.493, 11.312, 4.311], [12.905, 5.181, 13.513], [1.736, 9.061, 8.598], [13.941, 9.088, 7.477], [9.442, 5.284, 4.529], [5.315, 13.661, 8.188], [2.863, 5.058, 4.473], [10.837, 7.604, 6.67], [2.59, 3.19, 13.127], [0.471, 2.888, 5.995], [8.034, 10.081, 9.187], [7.985, 13.229, 1.777], [4.991, 2.593, 12.923], [0.035, 14.256, 1.619], [8.073, 0.231, 5.453], [3.278, 10.918, 9.358], [7.191, 0.825, 10.718], [13.469, 2.136, 8.863]], "Sb": [[6.038, 5.033, 7.321], [5.732, 7.781, 5.233], [6.56, 6.639, 2.709], [10.115, 10.916, 5.16], [6.384, 13.206, 13.814], [10.969, 7.791, 10.802], [0.934, 2.119, 11.287], [10.33, 0.235, 1.675], [5.514, 9.631, 8.295], [7.11, 4.049, 3.888], [12.808, 10.651, 10.796], [10.378, 1.235, 4.426], [10.993, 1.289, 11.284], [2.649, 13.306, 8.102], [10.332, 11.921, 11.61], [6.824, 4.433, 13.676], [12.718, 9.365, 14.304], [8.381, 10.748, 2.821], [2.67, 8.354, 0.943], [4.471, 12.216, 4.571], [13.413, 0.603, 12.931], [3.547, 11.337, 12.086], [4.871, 6.696, 9.266], [6.469, 1.596, 7.206], [4.117, 8.513, 12.743], [1.491, 2.717, 1.128], [3.894, 3.665, 2.424], [9.099, 6.794, 0.112], [2.898, 7.754, 4.727], [8.842, 5.712, 10.124], [0.596, 5.457, 0.809], [8.051, 2.817, 1.456], [4.494, 5.966, 0.842], [2.118, 13.835, 10.798]], "Se": [[8.686, 8.083, 8.005], [2.493, 10.756, 5.667], [4.411, 1.736, 5.455], [12.155, 12.67, 2.354], [8.497, 10.053, 11.533], [3.765, 12.02, 1.207], [12.312, 10.643, 8.246], [4.58, 0.664, 14.306], [11.366, 4.817, 3.206], [6.094, 13.101, 10.41], [11.663, 3.289, 14.275], [8.959, 4.02, 12.188], [1.109, 11.226, 13.076], [8.79, 1.425, 9.13], [12.073, 8.906, 2.387], [10.035, 5.203, 6.784], [13.646, 13.248, 5.906], [1.972, 14.126, 3.35], [6.729, 6.845, 11.164], [9.139, 7.724, 4.397], [1.906, 3.236, 7.868], [6.612, 14.171, 3.53], [2.58, 7.155, 7.31], [5.352, 2.365, 10.577], [13.237, 1.668, 3.007], [1.107, 8.026, 10.674], [8.132, 0.599, 12.913], [13.293, 6.752, 7.788], [11.841, 3.584, 10.213], [6.263, 9.371, 14.079], [9.097, 12.148, 8.617], [12.208, 14.306, 9.269], [0.493, 4.72, 4.488], [2.083, 5.556, 12.952], [13.709, 9.214, 5.16], [12.586, 2.783, 6.689], [10.923, 11.288, 14.055]]}}, "run_times": ["melt and quench on a learned NEP in LAMMPS, and an anneal on PET-MAD-S 1.6, 6 runs (97 to 103 atoms): 792 to 976 s each on 4 vCPUs (AMD EPYC, Intel Xeon).", "r²SCAN+rVV10 relaxation in VASP, 6 runs (97 to 103 atoms): 463 to 901 s each on 16 vCPUs (AMD EPYC, Intel Xeon).", "r²SCAN response to a field in VASP, with no result, 3 runs: 62 to 9,658 s each on 16 vCPUs (AMD EPYC).", "r²SCAN+rVV10 elastic constants in VASP, 6 runs (97 to 103 atoms): 694 to 1,310 s each on 16 vCPUs (AMD EPYC).", "HSE06 levels in VASP, 4 runs (97 to 103 atoms): 150 to 316 s each on 16 vCPUs (AMD EPYC, Intel Xeon).", "r²SCAN optical spectrum in VASP, 4 runs (97 to 103 atoms): 367 to 705 s each on 16 vCPUs (AMD EPYC, Intel Xeon).", "r²SCAN response to a field in VASP (103 atoms): 2,092 s on 16 vCPUs (Intel Xeon).", "r²SCAN+rVV10 force constants in VASP (103 atoms): 703 s on 16 vCPUs (AMD EPYC)."]}